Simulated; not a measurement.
{"formula": "Mn5Al8", "space_group": "R3m", "property": "Raman spectrum", "method": {"name": "harmonic modes at Γ, from force constants by displacements in r²SCAN", "program": "The DFT code, with our own scripts for the modes and their symmetries", "known_error": "In our tests on 8 metals, half of 23 measured Raman lines were met within 2.1%, but three were 13 to 15% off."}, "notes": ["The lines' areas aren't calculated.", "The magnetic order has less symmetry than the atoms, and the modes are averaged over its domains, so any splitting that it causes is left out.", "Scattering by magnons is left out.", "The k-points can move a metal's low modes far: in our tests a denser mesh raised one by half in one metal, and made a large imaginary one real in another.", "The remaining notes are on the crystal's structure and ground state.", "A real form can lie above another if it is made at high pressure or temperature. DFT can also misrank two forms, as r²SCAN puts rutile above anatase, and hcp Co above bcc.", "r²SCAN can give a metal moments that are too large, or that the real one lacks, and can choose the wrong order.", "r²SCAN's large moments on Mn made several metals' volumes over 5% too large in our tests."], "caution": "Some of these results are doubtful; see the notes after them.", "structure": {"cell": {"a": 12.85, "c": 7.892}, "sites": [["Mn", "3a", 0, 0, 0], ["Mn", "9b", 0.0783, 0.9217, 0.7699], ["Mn", "9b", 0.1162, 0.8838, 0.1015], ["Mn", "9b", 0.2153, 0.7847, 0.6253], ["Al", "3a", 0, 0, 0.5356], ["Al", "9b", 0.1175, 0.8825, 0.4487], ["Al", "9b", 0.2152, 0.7848, 0.2704], ["Al", "9b", 0.2612, 0.7388, 0.925], ["Al", "18c", 0.001, 0.3767, 0.5294]], "relaxed_in": "r²SCAN", "starting_structure": "a calculated one from the Materials Project"}, "values": {"lines_allowed_by_symmetry": 41, "strongest_line_cm-1": null, "strongest_line_percent_of_area": null, "strongest_line_efficiency_1e-9_per_cm_per_sr": null, "total_efficiency_1e-9_per_cm_per_sr": null, "lines": [{"frequency_cm-1": 91, "symmetry": "A1", "kinetic_energy_and_motion": "Al 51%, Mn 49%"}, {"frequency_cm-1": 113, "symmetry": "E", "kinetic_energy_and_motion": "Al 54%, Mn 46%"}, {"frequency_cm-1": 127, "symmetry": "E", "kinetic_energy_and_motion": "Al 54%, Mn 46%"}, {"frequency_cm-1": 143, "symmetry": "A1", "kinetic_energy_and_motion": "Al 57%, Mn 43%"}, {"frequency_cm-1": 159, "symmetry": "E", "kinetic_energy_and_motion": "Al 65%, Mn 35%"}, {"frequency_cm-1": 167, "symmetry": "E", "kinetic_energy_and_motion": "Mn 55%, Al 45%"}, {"frequency_cm-1": 171, "symmetry": "E", "kinetic_energy_and_motion": "Mn 58%, Al 42%"}, {"frequency_cm-1": 172, "symmetry": "A1", "kinetic_energy_and_motion": "Mn 77%, Al 23%"}, {"frequency_cm-1": 180, "symmetry": "E", "kinetic_energy_and_motion": "Mn 58%, Al 42%"}, {"frequency_cm-1": 186, "symmetry": "E", "kinetic_energy_and_motion": "Mn 71%, Al 29%"}, {"frequency_cm-1": 187, "symmetry": "A1", "kinetic_energy_and_motion": "Al 54%, Mn 46%"}, {"frequency_cm-1": 192, "symmetry": "E", "kinetic_energy_and_motion": "Mn 82%, Al 18%"}, {"frequency_cm-1": 194, "symmetry": "A1", "kinetic_energy_and_motion": "Mn 60%, Al 40%"}, {"frequency_cm-1": 204, "symmetry": "E", "kinetic_energy_and_motion": "Al 58%, Mn 42%"}, {"frequency_cm-1": 205, "symmetry": "A1", "kinetic_energy_and_motion": "Mn 76%, Al 24%"}, {"frequency_cm-1": 209, "symmetry": "E", "kinetic_energy_and_motion": "Mn 55%, Al 45%"}, {"frequency_cm-1": 213, "symmetry": "E", "kinetic_energy_and_motion": "Mn 59%, Al 41%"}, {"frequency_cm-1": 217, "symmetry": "A1", "kinetic_energy_and_motion": "Mn 71%, Al 29%"}, {"frequency_cm-1": 218, "symmetry": "E", "kinetic_energy_and_motion": "Mn 53%, Al 47%"}, {"frequency_cm-1": 229, "symmetry": "E", "kinetic_energy_and_motion": "Al 55%, Mn 45%"}, {"frequency_cm-1": 231, "symmetry": "A1", "kinetic_energy_and_motion": "Al 54%, Mn 46%"}, {"frequency_cm-1": 235, "symmetry": "E", "kinetic_energy_and_motion": "Mn 63%, Al 37%"}, {"frequency_cm-1": 256, "symmetry": "A1", "kinetic_energy_and_motion": "Mn 65%, Al 35%"}, {"frequency_cm-1": 258, "symmetry": "E", "kinetic_energy_and_motion": "Al 61%, Mn 39%"}, {"frequency_cm-1": 265, "symmetry": "E", "kinetic_energy_and_motion": "Al 67%, Mn 33%"}, {"frequency_cm-1": 275, "symmetry": "E", "kinetic_energy_and_motion": "Al 87%"}, {"frequency_cm-1": 281, "symmetry": "A1", "kinetic_energy_and_motion": "Al 83%, Mn 17%"}, {"frequency_cm-1": 286, "symmetry": "E", "kinetic_energy_and_motion": "Al 71%, Mn 29%"}, {"frequency_cm-1": 296, "symmetry": "A1", "kinetic_energy_and_motion": "Al 78%, Mn 22%"}, {"frequency_cm-1": 298, "symmetry": "A1", "kinetic_energy_and_motion": "Al 75%, Mn 25%"}, {"frequency_cm-1": 300, "symmetry": "E", "kinetic_energy_and_motion": "Al 93%"}, {"frequency_cm-1": 321, "symmetry": "A1", "kinetic_energy_and_motion": "Al 75%, Mn 25%"}, {"frequency_cm-1": 327, "symmetry": "E", "kinetic_energy_and_motion": "Al 85%"}, {"frequency_cm-1": 330, "symmetry": "E", "kinetic_energy_and_motion": "Al 88%"}, {"frequency_cm-1": 343, "symmetry": "A1", "kinetic_energy_and_motion": "Al 86%"}, {"frequency_cm-1": 349, "symmetry": "E", "kinetic_energy_and_motion": "Al 90%"}, {"frequency_cm-1": 357, "symmetry": "E", "kinetic_energy_and_motion": "Al 90%"}, {"frequency_cm-1": 382, "symmetry": "E", "kinetic_energy_and_motion": "Al 96%"}, {"frequency_cm-1": 383, "symmetry": "A1", "kinetic_energy_and_motion": "Al 97%"}, {"frequency_cm-1": 387, "symmetry": "E", "kinetic_energy_and_motion": "Al 94%"}, {"frequency_cm-1": 404, "symmetry": "A1", "kinetic_energy_and_motion": "Al 96%"}], "optical_modes_by_where_symmetry_allows_them": {"Raman and infrared": "16A1 + 25E", "neither Raman nor infrared": "9A2"}}, "ground_state": {"method": "r²SCAN", "program": "dft", "energy_above_hull_meV_per_atom": 107, "magnetic_order": "ferrimagnetic"}, "notes_on_the_results": {"notes": ["In r²SCAN the crystal has no gap, so any laser would be in resonance.", "A separate calculation of its harmonic spectrum, by frozen waves, found no imaginary mode at its own wavevectors.", "The remaining notes are on the crystal's structure and ground state.", "Another structure of this formula, one built by analogy with a form of Fe₅Al₈, in space group I-43m, lies 95 meV per atom below the crystal.", "A non-collinear magnetic order, of which none was calculated, is likely to be lower.", "In its magnetic order, a distortion strains the crystal by up to 0.8% and shifts atoms by up to 0.05 Å, which is averaged out in the structure that is given."]}, "run_times": {"this_property": ["r²SCAN finite-difference Γ-point phonons with their ground state (26 atoms, 256 k-points, spin-polarised): 2.6 h on 16 vCPUs (AMD EPYC)."]}}